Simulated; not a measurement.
{"formula": "BiMnS2Br", "space_group": "C2/m", "property": "effective masses", "method": {"name": "r²SCAN without spin–orbit coupling or phonons, as the bare bands' conductivity masses, averaged over each edge's carriers at 300 K", "program": "The DFT code and BoltzTraP2 26.3.1", "known_error": "We have no test on magnets, whose masses depend strongly on the functional."}, "notes": ["A carrier's mass is the harmonic mean over directions.", "The distance to the next band is the least at one k-point, among the states within 0.1 eV of the edge.", "The masses are averaged over magnetic domains.", "Spin–orbit coupling on its heavy atoms can change the masses markedly.", "The moments are held in their order, which a real crystal may have lost at 300 K. Another order, even of nearly the same energy, can halve or double a heavy mass.", "The remaining notes are on the crystal's structure and ground state.", "Without spin–orbit coupling, the gap in r²SCAN of a compound of Pb, Bi or Po can be far wider than the real one, as it is in PbTe and Bi₂Te₃.", "With spin–orbit coupling a gap in r²SCAN is usually too narrow, so it needn't be nearer the real one than the gap without.", "r²SCAN can choose the wrong magnetic order, or give one to a crystal that really has none."], "structure": {"cell": {"a": 12.711, "b": 3.938, "c": 9.492, "beta": 91.71}, "sites": [["Bi", "4i", 0.287, 0, 0.1975], ["Mn", "2a", 0, 0, 0], ["Mn", "2c", 0, 0, 0.5], ["S", "4i", 0.0709, 0, 0.7552], ["S", "4i", 0.3629, 0, 0.9462], ["Br", "4i", 0.3652, 0, 0.5633]], "relaxed_in": "r²SCAN", "starting_structure": "a calculated one from the Materials Project"}, "values": {"electron_mass_mₑ": 0.5, "electron_masses_by_direction_mₑ": {"along b": 0.23, "at 4° from the normal to the ab plane": 0.74, "at 4° from a": 3.0}, "electron_density_of_states_mass_mₑ": 0.81, "effective_density_of_conduction_states_at_300_K_per_cm3": 1.8e+19, "distance_to_the_next_conduction_band_of_its_spin_eV": 0.35, "hole_mass_mₑ": 0.98, "hole_masses_by_direction_mₑ": {"along a": 0.65, "along b": 0.77, "along c": 4.0}, "hole_density_of_states_mass_mₑ": 2.1, "effective_density_of_valence_states_at_300_K_per_cm3": 7.5e+19, "distance_to_the_next_valence_band_of_its_spin_eV": 0.14}, "ground_state": {"method": "r²SCAN", "program": "dft", "energy_above_hull_meV_per_atom": 0, "magnetic_order": "antiferromagnetic"}, "notes_on_the_results": {"notes": ["The magnetic cell is twice as large as the crystal's primitive cell. That folds the bands, so the next band can be the same one, brought from another wavevector."]}, "run_times": {"this_property": ["r²SCAN single point with band energies, 6 runs (20 atoms, 80 k-points, spin-polarised): from 19 s (bands at 14 k-points) to 91 s (bands at 270 k-points) on 16 vCPUs (AMD EPYC), summing to 6.1 min.", "BoltzTraP2, band interpolation and Boltzmann transport (20 atoms, 12 bands, 584 irreducible k-points): 29 s on 4 vCPUs (AMD EPYC).", "Together these used 1.7 vCPU-hours."]}}